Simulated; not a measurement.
{"formula": "RbZr2(PO4)3", "space_group": "R-3c", "property": "spin–orbit splittings at the band edges", "method": {"name": "r²SCAN with spin–orbit coupling", "program": "dft", "known_error": "In our tests on 11 semiconductors with no atom heavier than tellurium, r²SCAN's split-off energies were typically 5% under the measured ones (in Carrier and Wei, arXiv:cond-mat/0403409), while its gaps are usually too narrow, and its spin splittings have had only one test against measurement (Sakano et al., arXiv:1205.3005)."}, "notes": ["The bands, and so the gap, were made self-consistent with spin–orbit coupling, with no atom moved.", "The crystal has an inversion, which with time reversal keeps every level twofold, so no band's spins are split.", "Coordinates of k are in the reciprocal axes of the conventional cell.", "The remaining notes are on the crystal's structure and ground state.", "The gap in r²SCAN is typically 20 to 30% too narrow, by our tests."], "structure": {"cell": {"a": 8.707, "c": 24.529}, "sites": [["Rb", "6b", 0, 0, 0], ["Zr", "12c", 0, 0, 0.1511], ["P", "18e", 0.2848, 0, 0.25], ["O", "36f", 0.0262, 0.2017, 0.9004], ["O", "36f", 0.0548, 0.2143, 0.2009]], "relaxed_in": "r²SCAN", "starting_structure": "a calculated one from the Materials Cloud three-dimensional crystals database, as copied in the data set Massive Atomic Diversity"}, "values": {"r²SCAN_gap_without_the_coupling_eV": 5.13, "r²SCAN_gap_with_the_coupling_eV": 5.13, "valence_top_at": "Γ", "conduction_bottom_at": "near k = (0, 0, 0.75)", "valence_spin_splitting_meV": 0, "valence_spin_splitting_coefficient_α_eV_Å": 0, "conduction_spin_splitting_meV": 0, "conduction_spin_splitting_coefficient_α_eV_Å": 0}, "ground_state": {"method": "r²SCAN", "program": "dft", "energy_above_hull_meV_per_atom": 0, "magnetic_order": "none"}, "notes_on_the_results": {"notes": ["Without the coupling, neither edge is a threefold level that lies clear of the other bands, so no split-off energy is given."]}, "run_times": {"this_property": ["r²SCAN+SOC single point with band energies (36 atoms, 25 k-points, with a search for the band edges over many further k-points): 27 s on 16 vCPUs (AMD EPYC)."]}}